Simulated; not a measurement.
{"formula": "Ti3NbN", "space_group": "C2/m", "property": "relaxed structure and formation energy", "method": {"name": "r²SCAN", "program": "dft", "known_error": "On compounds other than oxides and halides in our tests, it missed measured formation enthalpies by 0.06 eV per atom and volumes by 1.6% on average. Its competing phases and elements may have used any of our builds. Put on one zero, their energies agreed within 0.13 meV per atom in nine of ten, but about one magnetic run in fifty ended in another state."}, "notes": ["A learned potential took the relaxation's first steps, and DFT finished it. No distortion of lower symmetry was looked for, except any that an order of spins or orbitals brings, so the crystal may be unstable against one.", "The hull is built from a list of measured and predicted phases of these elements, in the same method. Most of those were relaxed by a learned potential and then loosely by DFT, which in a few left the potential's cell as it was.", "In our tests the cohesive energies of 22 transition metals missed by 0.4 eV per atom on average, and a compound carries its elements' errors in proportion.", "The states at the Fermi level are averaged over about 0.1 eV.", "A label such as Ti1 counts that element's sites, in the structure's order.", "The formation energy is relative to ω-Ti (lower in r²SCAN than its usual form), bcc Nb and N₂ molecules.", "Our list of phases has no other structure of this formula, so none was compared."], "values": {"formation_energy_eV_per_atom": -0.802, "energy_above_hull_meV_per_atom": 73, "cohesive_energy_eV_per_atom": 5.86, "band_gap_eV": 0.0, "states_at_fermi_level_per_eV_per_atom": 0.96, "unenhanced_sommerfeld_coefficient_mJ_per_K2_per_mol_of_atoms": 2.25, "density_g_per_cm3": 5.75, "volume_Å3_per_atom": 14.46, "magnetic_order": "none", "dimensions_of_bonding": 3, "is_polar": false, "nearest_neighbours_Å": {"Ti–N": 2.04, "Ti–Nb": 2.62}, "neighbours": {"Ti1": "2 N at 2.04 and 2.08 Å (93° apart), 3 Nb (2 at 2.78 and 1 at 3.07 Å) and 10 Ti at 2.83 to 3.25 Å", "Ti2": "1 N at 2.07 Å, 5 Nb (2 at 2.62, 1 at 2.76 and 2 at 3.20 Å) and 8 Ti at 2.87 to 3.25 Å", "Ti3": "3 N (1 at 2.07 and 2 at 2.16 Å), 11 Ti at 2.89 to 3.31 Å and 2 Nb at 3.06 and 3.49 Å", "Nb": "10 Ti at 2.62 to 3.49 Å and 3 Nb (1 at 2.68 and 2 at 3.26 Å)", "N": "6 Ti at 2.04 to 2.16 Å [NTi₆ octahedron, angles 86 to 95°]"}, "lowest_mixture_of_other_formulas": [{"formula": "Ti2N", "space_group": "P4_2/mnm", "share_of_atoms": 0.6, "formation_energy_eV_per_atom": -1.458, "structure_is_from": "the Materials Project"}, {"formula": "Nb", "share_of_atoms": 0.2}, {"formula": "Ti", "share_of_atoms": 0.2}], "energy_above_that_mixture_meV_per_atom": 73}, "structure": {"cell": {"a": 9.836, "b": 4.307, "c": 7.313, "beta": 111.03}, "sites": [["Ti", "4i", 0.0963, 0, 0.1975], ["Ti", "4i", 0.1409, 0, 0.6605], ["Ti", "4i", 0.3544, 0, 0.0629], ["Nb", "4i", 0.3831, 0, 0.553], ["N", "4i", 0.1292, 0, 0.9374]], "relaxed_in": "r²SCAN", "before_relaxation": {"source": "a calculated one from the Alexandria database", "space_group": "C2/m", "cell": {"a": 9.853, "b": 4.314, "c": 7.4, "beta": 111.42}, "sites": [["Ti", "4i", 0.0971, 0, 0.1969], ["Ti", "4i", 0.1382, 0, 0.6612], ["Ti", "4i", 0.355, 0, 0.0597], ["Nb", "4i", 0.3818, 0, 0.5588], ["N", "4i", 0.129, 0, 0.9376]]}}, "notes_on_the_results": {"notes": ["Through its 2 N, Ti1 shares an edge with 1 Ti, and corners with 8 Ti (Ti–N–Ti 88 to 178°). Through its 1 N, Ti2 shares corners with 5 Ti (Ti–N–Ti 88 to 174°). Through its 3 N, Ti3 shares edges with 2 Ti, and corners with 11 Ti (Ti–N–Ti 88 to 178°). That count leaves out Nb.", "Weak moments appear on a coarse mesh of k-points, but the finest leaves only a net 0.20 μB in its cell of 10 atoms, which counts as a trace."]}, "run_times": {"relaxation_and_ground_state": ["The learned potential PET-MAD, first guess at the structure, which DFT may not use (10 atoms): 11 s on 4 vCPUs (AMD EPYC).", "r²SCAN single point, 2 runs (10 atoms): 14 s (240 k-points, light settings) and 25 s (72 k-points, spin-polarised) on 4 vCPUs (Intel Xeon).", "r²SCAN single point, 18 runs (spin-polarised): from 5 s (10 atoms, 240 k-points, light settings) to 68 s (10 atoms, 756 k-points) on 16 vCPUs, summing to 6.7 min.", "r²SCAN relaxation, 2 runs (10 atoms, 288 k-points, spin-polarised, 9 steps): 41 to 96 s each on 16 vCPUs.", "r²SCAN single point with band energies (10 atoms, 324 k-points, bands at 418 k-points): 23 s on 16 vCPUs (Intel Xeon).", "Together these used 2.6 vCPU-hours."]}}